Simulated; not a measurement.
{"formula": "Ta5Ga13", "space_group": "Cmmm", "property": "orbital make-up of the electronic states", "method": {"name": "r²SCAN, with Löwdin's projections of the states", "program": "our DFT code", "known_error": "In our tests on 61 crystals, our DFT code and VASP agreed within 0.05 eV on a centre and 1 point on a share nine times in ten, but another choice of orbitals often changes a share by 10 to 60% of itself, and typically moves a centre by 0.1 eV, or by 0.3 for an early metal's d and 0.7 for a metal's p."}, "notes": ["Our DFT code projects the states on free atoms' orbitals, made orthogonal by Löwdin's method, and our own script averages over energy, so counts and shares are approximate.", "A shell's centre is the mean energy of the middle 80% of its filled states, over all its element's atoms, and its marks are the means around their 10% and 90% points. Its count includes its share of the bonds, so a formally empty shell has one too.", "Energies are from the Fermi level, and states are counted down to −17 eV. A shell may have gaps between its marks, so its centre is a mean and needn't be a level. Weight in a distant band can pull a mark far out, and the centre too.", "Densities of states are of both spins, and are converged to about 5%, except beside narrow peaks and in dips. Those at the Fermi level are averaged over about 0.1 eV, so beside a steep edge they take in its tail.", "The rest of the states lies in shells that aren't named, such as most elements' outer s, or in no orbital, as between the atoms. Most metals' empty p shells aren't projected on, so their neighbours' counts and shares take in part of that weight.", "These states are calculated without spin–orbit coupling, which would split Ta 5d."], "structure": {"cell": {"a": 3.761, "b": 40.086, "c": 3.757}, "sites": [["Ta", "2a", 0, 0, 0], ["Ta", "4i", 0, 0.2165, 0], ["Ta", "4j", 0, 0.3918, 0.5], ["Ga", "2c", 0.5, 0, 0.5], ["Ga", "4i", 0, 0.1118, 0], ["Ga", "4i", 0, 0.3351, 0], ["Ga", "4i", 0, 0.4453, 0], ["Ga", "4j", 0, 0.0548, 0.5], ["Ga", "4j", 0, 0.1643, 0.5], ["Ga", "4j", 0, 0.2718, 0.5]], "relaxed_in": "r²SCAN", "starting_structure": "a calculated one from the Open Quantum Materials Database"}, "values": {"filled_shells": {"Ta 5d": {"electrons_per_atom": 4.3, "centre_eV": -2.5, "lower_mark_eV": -6.5, "upper_mark_eV": -0.6}, "Ga 4s": {"electrons_per_atom": 1.0, "centre_eV": -6.94, "lower_mark_eV": -10.8, "upper_mark_eV": -2.8}, "Ga 4p": {"electrons_per_atom": 2.1, "centre_eV": -4.25, "lower_mark_eV": -9.3, "upper_mark_eV": -1.3}}, "states_at_the_fermi_level_per_eV_per_atom": 0.26, "mean_states_per_eV_per_atom_in_ranges_from_the_fermi_level": {"−1.5 to 0 eV": 0.39, "−0.3 to 0 eV": 0.28, "0 to 0.3 eV": 0.19, "0 to 1.5 eV": 0.29}, "shares_at_the_fermi_level_percent": {"Ta 5d": 73, "Ga 4p": 20, "Ga 4s": 4, "the rest": 3}, "states_at_the_fermi_level_per_eV_per_atom_of_its_element": {"Ta 5d": 0.69, "Ga 4s": 0.014, "Ga 4p": 0.073}}, "ground_state": {"method": "r²SCAN", "program": "our DFT code", "energy_above_hull_meV_per_atom": 0, "magnetic_order": "none"}, "notes_on_the_results": {"notes": ["Within 1.5 eV of the Fermi level the density of states, per eV and atom and averaged over about 0.1 eV, is highest (0.72) at −1.45 eV. Within 1.5 eV of the Fermi level it is lowest (0.14) at +0.40 eV."]}, "run_times": {"this_property": ["Our DFT code, r²SCAN single point with density of states (18 atoms, 10×10×10 k-mesh, 18×18×18 k-mesh for the density of states): 10 min on 16 vCPUs (AMD EPYC)."]}}